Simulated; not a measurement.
{"formula": "K3La(AsO4)2", "space_group": "P2_1", "property": "orbital make-up of the electronic states", "method": {"name": "r²SCAN, with Löwdin's projections of the states", "program": "our DFT code", "known_error": "In our tests on 61 crystals, our DFT code and VASP agreed within 0.05 eV on a centre and 1 point on a share nine times in ten, but another choice of orbitals often changes a share by 10 to 60% of itself, and typically moves a centre by 0.1 eV, or by 0.3 for an early metal's d and 0.7 for a metal's p."}, "notes": ["Our DFT code projects the states on free atoms' orbitals, made orthogonal by Löwdin's method, and our own script averages over energy, so counts and shares are approximate.", "A shell's centre is the mean energy of the middle 80% of its filled states, over all its element's atoms, and its marks are the means around their 10% and 90% points. Its count includes its share of the bonds, so a formally empty shell has one too.", "What a shell has below the lowest energy that is counted, as in the 2s bands of N, O and F, is left out, so its count can be short.", "Energies are from the valence-band top, and states are counted down to −12 eV, or −17 for K 3p and As 4s. A shell may have gaps between its marks, so its centre is a mean and needn't be a level. Weight in a distant band can pull a mark far out, and the centre too.", "The shares of the highest filled and the lowest empty state are means over any states that are degenerate with them. Those within 0.3 eV can differ, since a flatter band nearby can outweigh that state.", "The d shell of La is wide enough to take in part of the neighbours' states, so its weight in the filled states can be too high.", "The f shell of La is empty in the free atom, so its count is mixed in from other states, and its weight in the filled states depends much on the projection.", "r²SCAN puts the empty f levels of La too low, so their share of the lowest empty states can be too high.", "The remaining notes are on the crystal's structure and ground state.", "The gap in r²SCAN is typically 20 to 30% too narrow, by our tests."], "caution": "Some of these results are doubtful; see the notes after them.", "structure": {"cell": {"a": 7.618, "b": 5.882, "c": 9.946, "beta": 91.35}, "sites": [["K", "2a", 0.0088, 0, 0.1928], ["K", "2a", 0.1408, 0.5113, 0.407], ["K", "2a", 0.3062, 0.9878, 0.9171], ["La", "2a", 0.4908, 0.484, 0.7089], ["As", "2a", 0.2557, 0.4871, 0.0841], ["As", "2a", 0.301, 0.0143, 0.574], ["O", "2a", 0.0382, 0.4733, 0.0994], ["O", "2a", 0.2095, 0.9923, 0.4178], ["O", "2a", 0.2216, 0.2439, 0.6557], ["O", "2a", 0.2618, 0.7775, 0.6645], ["O", "2a", 0.318, 0.4828, 0.9217], ["O", "2a", 0.3335, 0.7299, 0.1562], ["O", "2a", 0.3504, 0.2623, 0.1649], ["O", "2a", 0.4831, 0.5706, 0.4489]], "relaxed_in": "r²SCAN", "starting_structure": "a calculated one from the Materials Project"}, "values": {"filled_shells": {"K 3p": {"electrons_per_atom": 6.0, "centre_eV": -11.31, "lower_mark_eV": -11.7, "upper_mark_eV": -11.0}, "La 5d": {"electrons_per_atom": 1.1, "centre_eV": -2.64, "lower_mark_eV": -5.6, "upper_mark_eV": -0.9}, "La 4f": {"electrons_per_atom": 0.2, "centre_eV": -1.57, "lower_mark_eV": -4.6, "upper_mark_eV": -0.4}, "As 4s": {"electrons_per_atom": 0.5, "centre_eV": -7.45, "lower_mark_eV": -8.3, "upper_mark_eV": -7.3}, "As 4p": {"electrons_per_atom": 1.2, "centre_eV": -4.04, "lower_mark_eV": -4.4, "upper_mark_eV": -3.1}, "O 2p": {"electrons_per_atom": 5.0, "centre_eV": -1.73, "lower_mark_eV": -4.7, "upper_mark_eV": -0.3}}, "shares_within_0.3_eV_of_the_valence_band_top_percent": {"O 2p": 98, "the rest": 2}, "shares_within_0.3_eV_of_the_conduction_band_bottom_percent": {"O 2p": 16, "As 4s": 11, "La 4f": 3, "La 5d": 1, "the rest": 69}, "shares_of_the_highest_filled_state_percent": {"O 2p": 98, "the rest": 1}, "shares_of_the_lowest_empty_state_percent": {"O 2p": 14, "As 4s": 10, "La 4f": 1, "the rest": 75}}, "ground_state": {"method": "r²SCAN", "program": "our DFT code", "energy_above_hull_meV_per_atom": 0, "magnetic_order": "none"}, "notes_on_the_results": {"notes": ["The highest energy at which K 3p holds most of the states is −11.03 eV, and the next band begins 3.35 eV above that.", "The rest of the states lies in shells that aren't named, such as most elements' outer s, or in no orbital, as between the atoms. At the conduction-band bottom it is so large that the named shells are a poor description. Most metals' empty p shells aren't projected on, so their neighbours' counts and shares take in part of that weight."]}, "run_times": {"this_property": ["Our DFT code, r²SCAN single point with density of states (28 atoms, 60 k-points, 480-point k-mesh for the density of states): 2.8 min on 16 vCPUs (AMD EPYC)."]}}